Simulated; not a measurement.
{"formula": "UO", "space_group": "R-3m", "property": "relaxed structure and ground state", "method": {"name": "vdW-DF2", "program": "VASP 6.6.1", "in_general": "The crystal is relaxed with density functional theory in VASP, a plane-wave PAW code, using vdW-DF2, a nonlocal van der Waals functional, with spin. DFT starts from a learned potential's guess (PET-MAD or PET-OMat) where that lies near the starting structure, and from the starting structure too where the guess goes far. A few collinear magnetic orders are tried wherever a moment survives, and the relaxation keeps the starting symmetry unless such an order lowers it. All this is at 0 K, for perfectly ordered crystals, without zero-point energy, spin–orbit coupling or a Hubbard U. VASP gives the energies, forces and stresses, and our own optimiser moves the atoms and the cell, with the stress corrected for the finite cutoff.", "caveats": ["The moments on uranium are the spins alone, without the orbital moment, which opposes the spin and is usually as large or larger. The real moments on uranium, and their order, may be quite different, and in many such metals they vanish.", "Spin–orbit coupling, which is left out, splits the 5f bands of uranium, and DFT can miss strong correlation in them, so the real states at the Fermi level may be quite different.", "A partly filled f shell can have several states, which VASP didn't search, so this one may not be the lowest. We haven't tested this functional against measurements on such crystals.", "The ground state's runs didn't search the filling of the open d or f shell, so a state of lower energy, perhaps with a gap, may have been missed.", "Rock-salt UO is known only with some C or N in place of O. This is the ideal pure compound."]}, "notes": ["The moments on uranium are the spins alone, without the orbital moment, which opposes the spin and is usually as large or larger. The real moments on uranium, and their order, may be quite different, and in many such metals they vanish.", "Uranium has no stable isotope, so this crystal is radioactive.", "A partly filled f shell can have several states, which VASP didn't search, so this one may not be the lowest. We haven't tested this functional against measurements on such crystals."], "caution": "Some of these results are doubtful; see the notes after them.", "values": {"volume_Å3_per_atom": 15.95, "density_g_per_cm3": 13.22, "formation_energy_eV_per_atom": -2.72, "band_gap_eV": 0.0, "magnetic_order": "ferromagnetic", "net_spin_moment_μB_per_formula_unit": 2.22, "largest_atomic_spin_moment_μB": 1.81}, "structure": {"cell": {"a": 3.43, "c": 9.392}, "sites": [["U", "3a", 0, 0, 0], ["O", "3b", 0, 0, 0.5]], "relaxed_in": "vdW-DF2", "starting_structure": "a calculated one from the Materials Project", "before_relaxation": {"left_out_as_compressed": true, "compared_with": "the relaxed cell, which is over 3% larger"}}, "notes_on_the_results": {"notes": ["Relaxed UO: space group R-3m, 2 atoms in the primitive cell, 15.95 Å³ per atom, 13.22 g/cm³", "The crystal began in space group Fm-3m with 2 atoms in the primitive cell, and lost some of that symmetry.", "Neighbours: U has 6 O at 2.52 Å [UO₆ octahedron, angles 86 to 94°]. O has 6 U at 2.52 Å. The shortest U–U distance is 3.43 Å.", "Formation energy: −2.720 eV per atom, from α-U (space group Cmcm) and O₂ molecules.", "Magnetism: ferromagnetic, with a net moment of 2.22 μB per formula unit (μ₀M = 0.813 T). The pairs that O bridges at over 140° are U–O–U at 5.05 Å (180°). The moments within atomic spheres, whose radii are about 0.4 of each atom's shortest bond and so grow with it, are U 1.81, O −0.03 μB.", "This is the lowest state found from 19 collinear starts. On one structure close to the final one, rougher runs with fewer k-points give the states these energies in meV per U, by the share of U–U pairs that are opposed: parallel, 0; none at 3.43 Å, all at 3.70 Å and all at 5.05 Å, +8.7; none at 3.43 Å, half at 3.70 Å and half at 5.05 Å, +10.5; 2/3 at 3.43 Å, 1/3 at 3.70 Å and all at 5.05 Å, +86. With each relaxed and with the full k-points, the best other state lies 5.6 meV per U higher. That state (2/3 at 3.43 Å, 1/3 at 3.70 Å and all at 5.05 Å) ends in a cell of another shape, which differs from this one by a strain of up to 10%, so the difference isn't a coupling of the spins alone. The list leaves out further states, from +123 up.", "The starting symmetry leaves electrons in a partly filled degenerate level, so strains that split it were tried too, and led to this state.", "Parallel spins gain 33 meV per U on leaving the crystal's symmetry, under which the electrons share a degenerate level's orbitals equally. That comes from filling some of those orbitals rather than others, together with the distortion, and mostly from the filling if the atoms hardly move.", "Spin–orbit coupling, which is left out here, splits an f shell's levels by itself, so the real crystal may have no such gain and no such distortion.", "Band gap (vdW-DF2): none, so it is a metal. The density of states at the Fermi level, averaged over about 0.1 eV, is 1.01 per eV per atom. Its spin polarisation is 54%, in favour of the majority spin. Spin–orbit coupling, which is left out, splits the 5f bands of uranium, and DFT can miss strong correlation in them, so the real states at the Fermi level may be quite different."]}, "run_times": {"this_calculation": ["The learned potential PET-OMat, first guess at the structure, which DFT may not use (2 atoms): 12 s on 4 vCPUs (AMD EPYC).", "VASP, vdW-DF2 single point, 26 runs: from 9 s (2 atoms, 432 k-points, light settings) to 6.2 min (8 atoms, 1,024 k-points, spin-polarised) on 16 vCPUs, summing to 30 min.", "The learned potential PET-OMat, finite-difference Hessian to precondition DFT's relaxation, 13 runs: from 7 s to 15 s (both of those: 8 atoms) on 4 vCPUs (AMD EPYC), summing to 2.4 min.", "VASP, vdW-DF2 relaxation, 14 runs (spin-polarised): from 77 s (2 atoms, 12×12×12 k-mesh, 3 steps) to 9.4 min (8 atoms, 1,024 k-points, 3 steps) on 16 vCPUs, summing to 62 min.", "VASP, vdW-DF2 single point with band energies (2 atoms, 3,584 k-points, bands at 360 k-points, spin-polarised): 97 s on 16 vCPUs (AMD EPYC).", "Together these used 25 vCPU-hours."]}}